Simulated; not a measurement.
{"formula": "HfCoSb", "space_group": "F-43m", "property": "Mössbauer parameters", "of": {"nucleus": "121Sb"}, "method": {"name": "r²SCAN", "program": "dft", "known_error": "In our tests its isomer shifts missed 16 measured ones by 0.5 mm/s on average, and its quadrupole couplings missed 83 measured ones of various elements, three of them Sb's, by 10% in the median."}, "notes": ["The parameters are for atoms at rest. Velocities are for the γ ray of 37.13 keV.", "The isomer shift is against InSb, from the density at the nucleus by a straight line that is fitted to the measured shifts of 16 sites. In our tests that line put InSb itself at +0.47 mm/s, and not at zero. How well it ranks similar crystals hasn't been tested.", "The values leave out spin–orbit coupling.", "The remaining notes are on the crystal's structure and ground state.", "The gap in r²SCAN is typically 20 to 30% too narrow, by our tests."], "values": {"sites": {"Sb": {"isomer_shift_mm_per_s": 3.12, "quadrupole_coupling_mm_per_s": 0}}}, "structure": {"cell": {"a": 6.028}, "sites": [["Hf", "4a", 0, 0, 0], ["Co", "4c", 0.25, 0.25, 0.25], ["Sb", "4b", 0.5, 0.5, 0.5]], "relaxed_in": "r²SCAN", "starting_structure": "a calculated one from the Open Quantum Materials Database"}, "ground_state": {"method": "r²SCAN", "program": "dft", "energy_above_hull_meV_per_atom": 0, "magnetic_order": "none"}, "notes_on_the_results": {"notes": ["By Löwdin's projections, Sb's valence shell holds 1.45 s and 3.71 p electrons. These counts move charge from anions to cations, so they compare only between sites with like neighbours, and to about 0.03 electron. In a few test crystals an s electron was worth about −19 mm/s of shift, and a p electron +1."]}, "run_times": {"this_property": ["r²SCAN single point with electric field gradients (3 atoms, 9×9×9 k-mesh): 3 s on 4 vCPUs (AMD EPYC).", "r²SCAN single point (3 atoms, 9×9×9 k-mesh): 4 s on 4 vCPUs (AMD EPYC).", "Together these used 28 vCPU-seconds."]}}